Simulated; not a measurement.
{"formula": "Ba10CuZn4W5O30", "space_group": "P-1", "property": "relaxed structure and formation energy", "method": {"name": "r²SCAN+U (U = 3 eV on Cu and 3 eV on W)", "program": "dft", "known_error": "On oxides, oxysalts and halides of mono- and divalent Cu in our tests, each left out of the fit of its elements' energies, it missed measured formation enthalpies by 0.02 eV per atom on average. Its competing phases and elements may have used any of our builds. Put on one zero, their energies agreed within 0.13 meV per atom in nine of ten, but about one magnetic run in fifty ended in another state."}, "notes": ["A learned potential took the relaxation's first steps, and DFT finished it. No distortion of lower symmetry was looked for, except any that an order of spins or orbitals brings, so the crystal may be unstable against one.", "The values with spin–orbit coupling rest on a further run, with no atom moved and the spins started along c. All the others leave it out.", "The hull is built from a list of measured and predicted phases of these elements, in the same method. Most of those were relaxed by a learned potential and then loosely by DFT, which in a few left the potential's cell as it was.", "The energies of the metals with a U, and of O₂, F₂ and Cl₂, each have a shift that is fitted to measured formation enthalpies.", "A label such as Ba1 counts that element's sites, in the structure's order.", "The formation energy isn't corrected for spin–orbit coupling.", "In our tests on ten oxides and oxychlorides of divalent Cu, the gap in r²SCAN with a U missed measured ones by 0.4 eV on average, and was from 1.0 too narrow to 0.4 too wide.", "r²SCAN+U can choose the wrong magnetic order, or give one to a crystal that really has none.", "With a U, an order of the d orbitals can distort a crystal far more than it really does."], "caution": "Some of these results are doubtful; see the notes after them.", "values": {"formation_energy_eV_per_atom": -2.655, "energy_above_hull_meV_per_atom": 4, "band_gap_eV": 1.92, "density_g_per_cm3": 7.66, "volume_Å3_per_atom": 13.42, "magnetic_order": "ferromagnetic", "kind_of_order_is_decided_in_this_method": false, "net_moment_μB_per_formula_unit": 1.0, "band_gap_with_spin_orbit_eV": 1.91, "dimensions_of_bonding": 3, "is_polar": false, "nearest_neighbours_Å": {"W–O": 1.89, "Cu–O": 2.02, "Zn–O": 2.08, "Ba–O": 2.82}, "neighbours": {"Ba1, Ba2, Ba3, Ba4 and Ba5": "12 O at 2.82 to 2.92 Å [BaO₁₂ cuboctahedron]", "Cu": "6 O (2 at 2.02, 2 at 2.12 and 2 at 2.26 Å) [CuO₆ octahedron, uneven bonds]", "Zn1 and Zn2": "6 O at 2.08 to 2.20 Å [ZnO₆ octahedron]", "W1, W2 and W3": "6 O at 1.89 to 1.97 Å [WO₆ octahedron]", "O1, O2, O5, O6, O7, O8, O9, O10, O11, O13, O14 and O15": "1 W at 1.91 to 1.94 Å, 1 Zn at 2.08 to 2.20 Å (W–O–Zn 178 to 180°) and 4 Ba at 2.84 to 2.91 Å", "O3 and O4": "1 W at 1.93 to 1.97 Å, 1 Cu at 2.02 to 2.12 Å (W–O–Cu 178 to 180°) and 4 Ba at 2.86 to 2.92 Å", "O12": "1 W at 1.89 Å, 1 Cu at 2.26 Å (W–O–Cu 178°) and 4 Ba (2 at 2.82, 1 at 2.87 and 1 at 2.88 Å)"}, "shortest_distances_of_other_pairs_Å": {"Ba–W": 3.49, "Ba–Zn": 3.51, "Ba–Cu": 3.51, "Cu–W": 3.99, "Ba–Ba": 3.99}, "lowest_mixture_of_other_formulas": [{"formula": "Ba2ZnWO6", "space_group": "Fm-3m", "share_of_atoms": 0.8, "formation_energy_eV_per_atom": -2.698, "structure_is_from": "the Materials Project"}, {"formula": "Ba2WO5", "space_group": "Pnma", "share_of_atoms": 0.16, "formation_energy_eV_per_atom": -2.924, "structure_is_from": "the Materials Project"}, {"formula": "CuO", "space_group": "C2/c", "share_of_atoms": 0.04, "formation_energy_eV_per_atom": -0.813, "structure_is_from": "the Materials Project"}], "energy_above_that_mixture_meV_per_atom": 4}, "structure": {"cell": {"a": 5.754, "b": 9.9, "c": 12.817, "alpha": 97.73, "beta": 102.66, "gamma": 105.66}, "sites": [["Ba", "2i", 0.0487, 0.4497, 0.65], ["Ba", "2i", 0.1536, 0.349, 0.9501], ["Ba", "2i", 0.2551, 0.2495, 0.2495], ["Ba", "2i", 0.3506, 0.1498, 0.5502], ["Ba", "2i", 0.4503, 0.0497, 0.8507], ["Cu", "1a", 0, 0, 0], ["Zn", "2i", 0.197, 0.7994, 0.6], ["Zn", "2i", 0.3984, 0.5999, 0.1998], ["W", "1h", 0.5, 0.5, 0.5], ["W", "2i", 0.0993, 0.9002, 0.2996], ["W", "2i", 0.2908, 0.6995, 0.8999], ["O", "2i", 0.0403, 0.4404, 0.147], ["O", "2i", 0.0436, 0.9561, 0.652], ["O", "2i", 0.0517, 0.9479, 0.1569], ["O", "2i", 0.1421, 0.8456, 0.9488], ["O", "2i", 0.1467, 0.8527, 0.4421], ["O", "2i", 0.1723, 0.3591, 0.4531], ["O", "2i", 0.2299, 0.2405, 0.7475], ["O", "2i", 0.2422, 0.7564, 0.2521], ["O", "2i", 0.2425, 0.747, 0.7574], ["O", "2i", 0.3386, 0.652, 0.0424], ["O", "2i", 0.3554, 0.6436, 0.5478], ["O", "2i", 0.3888, 0.1611, 0.0539], ["O", "2i", 0.428, 0.0408, 0.3464], ["O", "2i", 0.4318, 0.5558, 0.8521], ["O", "2i", 0.4536, 0.5475, 0.3574]], "relaxed_in": "r²SCAN+U (U = 3 eV on Cu and 3 eV on W)", "before_relaxation": {"source": "a calculated one from the Materials Project", "space_group": "C2/m", "cell": {"a": 19.347, "b": 5.833, "c": 14.29, "beta": 119.48}, "sites": [["Ba", "4i", 0, 0, 0.2496], ["Ba", "4i", 0.1997, 0, 0.0499], ["Ba", "4i", 0.2, 0, 0.55], ["Ba", "4i", 0.4, 0, 0.35], ["Ba", "4i", 0.4003, 0, 0.8505], ["Cu", "2a", 0, 0, 0], ["Zn", "4i", 0.2, 0, 0.8], ["Zn", "4i", 0.4, 0, 0.6], ["W", "2c", 0, 0, 0.5], ["W", "4i", 0.1998, 0, 0.2997], ["W", "4i", 0.4001, 0, 0.0999], ["O", "4i", 0.0952, 0, 0.6428], ["O", "4i", 0.1048, 0, 0.1571], ["O", "4i", 0.2951, 0, 0.4426], ["O", "4i", 0.3048, 0, 0.9572], ["O", "4i", 0.4952, 0, 0.2428], ["O", "8j", 0.0476, 0.238, 0.4524], ["O", "8j", 0.0524, 0.262, 0.9476], ["O", "8j", 0.1475, 0.262, 0.8524], ["O", "8j", 0.1524, 0.238, 0.3476], ["O", "8j", 0.2476, 0.238, 0.2524]]}}, "notes_on_the_results": {"notes": ["The lowest orders that were compared lie within 1 meV per magnetic atom of each other, so in this method the crystal would order only below about 10 K, if at all, unless other pairs of spins couple more strongly.", "The crystal's relaxation began in space group C2/m with 50 atoms in the primitive cell, and didn't keep that symmetry.", "Through their 12 O, Ba1 and Ba4 each share faces with 6 Ba, 4 Zn and 4 W, and corners with 12 Ba. Through their 12 O, Ba2 and Ba3 each share faces with 6 Ba, 1 Cu, 3 Zn and 4 W, and corners with 12 Ba. Through its 12 O, Ba5 shares faces with 6 Ba, 2 Cu, 2 Zn and 4 W, and corners with 12 Ba. Through its 6 O, Cu shares faces with 8 Ba, and corners with 6 W. Through its 6 O, each Zn shares faces with 8 Ba, and corners with 6 W. Through its 6 O, W1 shares faces with 8 Ba, and corners with 6 Zn. Through its 6 O, W2 shares faces with 8 Ba, and corners with 1 Cu and 5 Zn. Through its 6 O, W3 shares faces with 8 Ba, and corners with 2 Cu and 4 Zn.", "The formation energy is relative to bcc Ba, Cu's fitted energy, hcp Zn, W's fitted energy and O₂'s fitted energy.", "Another structure of this formula, one from the Materials Project in space group C2/m, is level with the crystal, and has nearly the same volume.", "The magnetic order is undecided, since the lowest states are too close to rank with confidence.", "Occupations of the d shells' natural orbitals, out of 1 for each spin, with U = 3 eV on Cu and 3 eV on W: Cu, majority 1.00 × 3, 0.99 × 2 and minority 1.00 × 3, 0.99, 0.28; W1, 0.39 × 2, 0.35 × 3 in both spins; W2, 0.39 × 2, 0.35 × 3 in both spins; W3, 0.40, 0.39, 0.35 × 3 in both spins.", "The electrons with a U may settle in several states, and this is the lowest that a search found in this cell. The orbitals with a U have less symmetry than the starting structure, and the atoms were free to follow.", "Whether the band gap is direct is left open, since the calculated cell is nearly 5 copies of a smaller one, whose bands it folds together."]}, "run_times": {"relaxation_and_ground_state": ["The learned potential PET-MAD, first guess at the structure, which DFT may not use (50 atoms): 19 s on 4 vCPUs (AMD EPYC).", "r²SCAN+U single point, 19 runs: from 13 s (50 atoms, 8 k-points, spin-polarised, light settings) to 3.5 min (100 atoms, 32 k-points, spin-polarised) on 16 vCPUs (AMD EPYC), summing to 15 min.", "r²SCAN+U search for the lowest filling of the orbitals (50 atoms, 5 k-points, spin-polarised, light settings): 12 min on 4 vCPUs (AMD EPYC).", "r²SCAN+U search for the lowest filling of the orbitals, 2 runs (50 atoms, 6 k-points, spin-polarised, light settings): 29 to 49 s each on 16 vCPUs (AMD EPYC).", "r²SCAN+U relaxation, 5 runs (50 atoms, spin-polarised): from 56 s (16 k-points, 6 steps) to 2.2 min (24 k-points, 10 steps) on 16 vCPUs (AMD EPYC), summing to 8.5 min.", "r²SCAN+U single point with band energies, 5 runs (50 atoms, spin-polarised): from 38 s (12 k-points, bands at 18 k-points) to 3.0 min (64 k-points, bands at 85 k-points) on 16 vCPUs (AMD EPYC), summing to 9.9 min.", "r²SCAN+U+SOC single point with band energies (50 atoms, 12 k-points, bands at 18 k-points): 1.8 min on 16 vCPUs (AMD EPYC).", "Together these used 10 vCPU-hours."]}}